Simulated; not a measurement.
{"layers_of": "NH2", "formula": "H2N", "series": "Only the coverage changes.", "face": "NbSi₂(10-12)", "about": "Part of a network of reactions for the thermal atomic layer deposition of NbSi2 on itself. The slab was cut from the crystal at rev-vdW-DF2's lattice (a = 4.810, c = 6.607 Å), and is 7.6 Å thick, with its lowest 52% of atoms held and Si outermost. In rev-vdW-DF2 it had the lowest surface energy, by only 1 to 3%, of 24 endings of 6 low-index faces that aren't polar, each in its smallest cell, at chemical potentials midway between those of the film's equilibria with its two neighbouring solids. In rev-vdW-DF2's tests of this slab with Cl, CO and an adatom, a finer k-mesh than the energies' moved an energy of adsorption by up to 0.006 eV (0.5%), a wider cell (where the site was the same) by 0.01 eV (1.0%), and more held layers by 0.03 eV (2.5%), where the percentages are of those energies' mean size.", "method": "Plane-wave PAW DFT in our DFT code. rev-vdW-DF2 made the structures and vibrations, from starts that learned potentials proposed, and r²SCAN+rVV10, optB88-vdW and RPBE are single points on those structures. optB88-vdW is close kin to rev-vdW-DF2, so their agreement shows little. RPBE has no dispersion, so it binds large fragments too weakly, to the slab and to each other. A star marks what is adsorbed. Energies are electronic, with no zero-point energy unless they say so. PET-MAD ran with D3 dispersion. The slab is Nb27Si60, with its lowest 45 atoms held, in a cell of 1.53 nm² by 25 Å, with a dipole correction. Its k-mesh is 2×2 shifted for structures and 3×3 shifted for energies, which are extrapolated from a Gaussian smearing of 0.2 eV. Each energy had a search for lower electronic states. rev-vdW-DF2's also tested for a magnet, and the other methods have spin only where it found one. Each layer is the lowest that was found with every copy whole and touching the slab, and with no atom of the slab over about 1.8 Å from its site. It has to repeat with the cell, so an order that doesn't fit is missed. Copies may not come within bonding distance, of about 1.25 single bonds, except by metal, Si or B atoms, or as bare P. Nothing here tests a layer against breaking up, or against a compound of the film.", "known_errors": ["Against 9 binding energies of H, O and small molecules on Ru, Rh and Ir, derived from measurements, the mean absolute error was 0.33 eV (29% of the mean size) in rev-vdW-DF2, 0.49 (43%) in r²SCAN+rVV10, 0.33 (29%) in optB88-vdW and 0.29 (25%) in RPBE. In rev-vdW-DF2, all of them were too strong. RPBE's error is mostly that of NH₃ and two alkanes, which it binds too weakly or not at all. In rev-vdW-DF2, 7 differences between them of over 0.2 eV (0.61 on average) were 25% off, and 100% had the right sign. So rev-vdW-DF2 missed our pass mark (0.2 eV and 25%, with differences under 50% off and 85% right in sign). Trends between faces are barely tested. No measured case had a halogen, a precursor or a large ligand, or was on Mo or a compound.", "Against the 7 densest layers seen in vacuum on Ru and Rh, the mean absolute error was 0.10 of a layer (17% of the mean size) in rev-vdW-DF2, 0.14 (23%) in r²SCAN+rVV10, 0.10 (17%) in optB88-vdW and 0.08 (14%) in RPBE. Ours end where one more molecule binds by under 30 kT, partly at assumed temperatures, and Cl's and Br's were 56% and 31% too dense in rev-vdW-DF2, though slow sticking may limit the measured ones. Against 2 measured falls of binding with coverage on Ru, the mean absolute error was 0.18 eV (41% of the mean size) in rev-vdW-DF2, 0.15 (34%) in r²SCAN+rVV10, 0.18 (40%) in optB88-vdW and 0.07 (16%) in RPBE. So rev-vdW-DF2 met our pass mark (20% in the layers, and 0.2 eV and 50% in the falls). No measured case was of a large ligand, or on Mo or a compound.", "For 42 random fragments and faces, a search twice as long from another seed differed by 0.010 eV a copy on average over 216 counts (4% of their mean change with coverage), and 0.24 at worst, where no atom of the slab had moved by over 0.8 Å. Where one had, it was 0.037 eV a copy on average over 69 counts (11% of their mean change with coverage), and 0.23 at worst.", "In 54 random cases with no spin in the narrower cells, VASP's r²SCAN+rVV10 gave the changes in a copy's mean energy with coverage within 0.011 eV of this program's on average (2.4% of their mean size), and 0.05 eV at worst."], "search": "At each count the learned potential PET-MAD began 80 to 96 relaxations, of ordered and random arrangements and of changes to the lowest. Another learned potential also ranked the lowest, with short anneals. DFT relaxed up to 4 of each count, and a lower one may exist.", "reaction": "NH3(g) → NH2* + 0.5 H2(g)", "how_to_read": "A further copy's energy is the mean for those added since the row before. Structures have z from the clean slab's highest atom. Distances between copies leave out H. Only the last listed copy vibrates, with everything else still, and it needn't be a typical one.", "clean_face_in_rev-vdW-DF2": {"sides_Å": [[14.34, 0.0], [-4.66, 10.7]], "repeats_of_its_smallest_cell": 3, "work_function_eV": 4.98, "highest_atoms_Å": "Si 5.95 6.00 -2.35; Si 2.73 2.43 -2.35; Si 9.18 9.56 -2.35; Si 8.94 4.89 -1.90; Si 5.71 1.33 -1.90; Si -2.18 8.46 -1.90; Si 10.46 1.90 -1.39; Si 2.58 9.04 -1.39; Si -0.65 5.47 -1.39; Nb 6.76 8.52 -1.57; Nb 3.54 4.95 -1.57; Nb 0.31 1.38 -1.57; Nb 6.58 3.77 -1.20; Nb 3.36 0.20 -1.20; Nb 9.81 7.34 -1.20; Nb 7.97 0.89 -0.74; Nb 0.08 8.02 -0.74; Nb 11.19 4.45 -0.74; Si 12.27 0.23 -0.66; Si 4.38 7.36 -0.66; Si 1.15 3.80 -0.66; Si 7.43 6.20 -0.40; Si 4.20 2.64 -0.40; Si -3.68 9.77 -0.40; Si 4.93 9.74 -0.03; Si 1.70 6.17 -0.03; Si 12.81 2.60 -0.03; Si 8.92 3.30 0.00; Si 1.03 10.43 0.00; Si -2.19 6.86 0.00"}, "layers": [{"copies": 1, "per_nm²": 0.7, "each_further_copy_eV": {"rev-vdW-DF2": -1.27, "r²SCAN+rVV10": -1.39, "optB88-vdW": -1.29, "RPBE": -0.79, "range": "0.60 eV, 51% of their mean size (0.12 eV without RPBE)", "signs": "agree"}, "in_rev-vdW-DF2": {"copies_by_their_bonds": {"N to 1 Nb and 1 Si": 1}, "bonds_to_the_slab_Å": {"N–Nb": "2.32", "N–Si": "1.81"}, "mean_bader_charge_e": -0.7, "work_function_eV": 4.56, "largest_move_of_a_slab_atom_Å": 0.17, "the_last_copy's_wavenumbers_cm-1": "172 323 544 549 722 771 1496 3371 3462", "structure_Å": "N 1.99 11.16 1.15; H 1.60 12.00 1.60; H 2.43 10.57 1.86"}}, {"copies": 3, "per_nm²": 2.0, "each_further_copy_eV": {"rev-vdW-DF2": -1.21, "r²SCAN+rVV10": -1.32, "optB88-vdW": -1.22, "RPBE": -0.74, "range": "0.58 eV, 52% of their mean size (0.11 eV without RPBE)", "signs": "agree"}, "mean_of_all_copies_eV": {"rev-vdW-DF2": -1.23, "r²SCAN+rVV10": -1.34, "optB88-vdW": -1.24, "RPBE": -0.76}, "in_rev-vdW-DF2": {"copies_by_their_bonds": {"N to 1 Nb and 1 Si": 3}, "bonds_to_the_slab_Å": {"N–Nb": "2.34", "N–Si": "1.81"}, "to_the_nearest_other_copy_Å": "4.81", "mean_bader_charge_e": -0.72, "work_function_eV": 3.79, "largest_move_of_a_slab_atom_Å": 0.17, "the_last_copy's_wavenumbers_cm-1": "174 311 543 546 700 768 1493 3368 3466", "structure_Å": "N 9.85 4.05 1.16; H 10.29 3.47 1.88; H 9.47 4.90 1.58; N 6.62 0.48 1.16; H 7.06 -0.10 1.88; H 6.24 1.33 1.58; N -1.26 7.61 1.16; H -0.82 7.04 1.88; H -1.65 8.46 1.58"}}, {"copies": 6, "per_nm²": 3.9, "each_further_copy_eV": {"rev-vdW-DF2": -0.9, "r²SCAN+rVV10": -0.98, "optB88-vdW": -0.92, "RPBE": -0.38, "range": "0.60 eV, 75% of their mean size (0.08 eV without RPBE)", "signs": "agree"}, "mean_of_all_copies_eV": {"rev-vdW-DF2": -1.07, "r²SCAN+rVV10": -1.16, "optB88-vdW": -1.08, "RPBE": -0.57}, "in_rev-vdW-DF2": {"copies_by_their_bonds": {"N to 1 Nb and 1 Si": 6}, "bonds_to_the_slab_Å": {"N–Nb": "2.36 to 2.37", "N–Si": "1.82 to 1.83"}, "to_the_nearest_other_copy_Å": "3.44", "mean_bader_charge_e": -0.74, "work_function_eV": 3.03, "largest_move_of_a_slab_atom_Å": 0.18, "the_last_copy's_wavenumbers_cm-1": "211 298 514 552 705 785 1483 3304 3433", "structure_Å": "N 6.62 0.47 1.16; H 6.30 1.37 1.52; H 7.06 -0.08 1.90; N 9.86 8.76 0.76; H 8.90 9.03 1.03; H 10.37 8.45 1.58; N 3.40 1.63 0.76; H 2.45 1.90 1.03; H 3.92 1.32 1.58; N -1.27 7.60 1.16; H -1.59 8.50 1.53; H -0.82 7.05 1.90; N 9.84 4.04 1.16; H 10.29 3.49 1.90; H 9.52 4.94 1.52; N 6.63 5.19 0.76; H 5.67 5.47 1.02; H 7.14 4.88 1.58"}}, {"copies": 9, "per_nm²": 5.9, "each_further_copy_eV": {"rev-vdW-DF2": -0.55, "r²SCAN+rVV10": -0.57, "optB88-vdW": -0.61, "RPBE": -0.24, "range": "0.37 eV, 75% of their mean size (0.06 eV without RPBE)", "signs": "agree"}, "mean_of_all_copies_eV": {"rev-vdW-DF2": -0.89, "r²SCAN+rVV10": -0.96, "optB88-vdW": -0.93, "RPBE": -0.46}, "in_rev-vdW-DF2": {"copies_by_their_bonds": {"N to 1 Nb and 1 Si": 6, "N to 1 Si": 3}, "bonds_to_the_slab_Å": {"N–Nb": "2.37 to 2.38", "N–Si": "1.77 to 1.83"}, "to_the_nearest_other_copy_Å": "3.53 to 3.58", "mean_bader_charge_e": -0.75, "work_function_eV": 2.88, "largest_move_of_a_slab_atom_Å": 0.2, "the_last_copy_is_bonded": "N to 1 Si", "the_last_copy's_wavenumbers_cm-1": "121 127 303 449 583 768 1500 3380 3481", "structure_Å": "N 6.72 0.36 1.16; H 6.42 1.24 1.60; H 7.19 -0.24 1.84; N 9.85 8.76 0.77; H 8.90 9.04 1.04; H 10.37 8.45 1.59; N 3.40 1.63 0.77; H 2.44 1.90 1.04; H 3.91 1.32 1.59; N -1.17 7.50 1.16; H -1.46 8.37 1.60; H -0.70 6.89 1.84; N 9.94 3.93 1.16; H 10.41 3.33 1.84; H 9.65 4.80 1.60; N 6.62 5.20 0.77; H 5.67 5.47 1.04; H 7.14 4.88 1.59; N 12.99 2.29 1.87; H 13.58 1.52 2.19; H 13.14 3.11 2.46; N 5.12 9.43 1.87; H 5.71 8.66 2.19; H 5.26 10.25 2.46; N 1.88 5.86 1.87; H 2.46 5.08 2.19; H 2.02 6.68 2.46"}}, {"copies": 12, "per_nm²": 7.8, "mean_of_all_copies_eV": {"rev-vdW-DF2": -0.78, "r²SCAN+rVV10": -0.85, "optB88-vdW": -0.82, "RPBE": -0.31}, "in_rev-vdW-DF2": {"copies_by_their_bonds": {"N to 1 Nb and 1 Si": 8, "N to 1 Si": 4}, "bonds_to_the_slab_Å": {"N–Nb": "2.35 to 2.40", "N–Si": "1.76 to 1.85"}, "to_the_nearest_other_copy_Å": "2.74 to 3.52", "mean_bader_charge_e": -0.76, "work_function_eV": 2.5, "largest_move_of_a_slab_atom_Å": 1.17, "the_last_copy_is_bonded": "N to 1 Nb and 1 Si", "the_last_copy's_wavenumbers_cm-1": "217 297 518 556 695 756 1490 3337 3425", "structure_Å": "N 5.58 3.36 0.90; H 6.19 2.74 1.44; H 5.33 4.16 1.49; N 7.03 6.17 1.38; H 7.19 5.27 1.84; H 7.32 6.94 2.00; N 6.78 0.21 1.19; H 6.44 0.90 1.86; H 7.32 -0.49 1.70; N 5.26 9.50 1.94; H 5.80 8.69 2.25; H 5.30 10.25 2.63; N -0.21 1.44 2.14; H -0.79 1.58 2.97; H 0.31 0.56 2.22; N 4.14 6.34 0.29; H 5.02 6.10 0.78; H 3.44 6.49 1.03; N -1.27 7.62 1.14; H -1.55 8.55 1.45; H -0.86 7.08 1.91; N 3.29 1.62 0.76; H 2.31 1.88 0.94; H 3.72 1.31 1.63; N 1.40 5.65 1.92; H 1.67 4.78 2.38; H 1.51 6.46 2.52; N 9.81 8.79 0.74; H 8.85 9.08 0.98; H 10.30 8.46 1.57; N 12.54 3.35 0.98; H 13.19 4.10 1.27; H 11.95 3.16 1.80; N 9.74 4.15 1.15; H 10.04 3.68 2.01; H 9.31 5.05 1.39"}}, {"copies": 15, "per_nm²": 9.8, "mean_of_all_copies_eV": {"rev-vdW-DF2": -0.65, "r²SCAN+rVV10": -0.72, "optB88-vdW": -0.69, "RPBE": -0.14}, "in_rev-vdW-DF2": {"copies_by_their_bonds": {"N to 1 Nb and 1 Si": 10, "N to 1 Si": 4, "N to 2 Si": 1}, "bonds_to_the_slab_Å": {"N–Nb": "2.34 to 2.42", "N–Si": "1.79 to 1.99"}, "to_the_nearest_other_copy_Å": "2.69 to 3.14", "mean_bader_charge_e": -0.77, "work_function_eV": 2.19, "largest_move_of_a_slab_atom_Å": 1.33, "the_last_copy_is_bonded": "N to 1 Nb and 1 Si", "the_last_copy's_wavenumbers_cm-1": "229 386 515 539 689 863 1481 3302 3499", "structure_Å": "N 9.49 8.70 0.75; H 8.46 8.78 0.76; H 9.86 8.40 1.65; N 7.05 6.26 1.38; H 7.32 5.41 1.88; H 7.36 7.08 1.93; N 9.78 4.11 1.14; H 10.09 3.61 1.98; H 9.39 5.02 1.40; N 12.68 3.50 0.96; H 13.31 4.30 1.06; H 12.20 3.42 1.87; N -1.23 7.26 1.22; H -0.72 6.52 1.70; H -1.66 7.85 1.95; N 5.64 3.66 0.95; H 6.21 3.19 1.66; H 5.42 4.58 1.34; N 12.47 0.81 1.22; H 11.63 1.05 1.76; H 12.87 -0.03 1.67; N 1.53 5.64 1.85; H 2.10 4.90 2.27; H 1.59 6.49 2.40; N 4.14 6.39 0.27; H 5.04 6.21 0.75; H 3.43 6.47 1.00; N 6.69 0.65 1.20; H 6.38 1.59 1.44; H 7.10 0.20 2.01; N 5.53 9.53 1.92; H 5.71 8.55 2.15; H 4.86 9.90 2.60; N 0.48 1.98 2.17; H 0.95 2.87 2.36; H -0.01 1.72 3.03; N 1.28 8.77 1.14; H 2.26 8.49 1.28; H 0.77 8.71 2.02; N 3.50 1.78 0.77; H 2.54 2.02 1.01; H 3.97 1.40 1.59; N -2.48 10.10 0.89; H -1.94 9.37 1.34; H -2.72 10.83 1.58"}}, {"copies": 18, "per_nm²": 11.7, "mean_of_all_copies_eV": {"rev-vdW-DF2": -0.5, "r²SCAN+rVV10": -0.57, "optB88-vdW": -0.56, "RPBE": 0.03}, "in_rev-vdW-DF2": {"copies_by_their_bonds": {"N to 1 Nb and 1 Si": 11, "N to 1 Si": 7}, "bonds_to_the_slab_Å": {"N–Nb": "2.31 to 2.37", "N–Si": "1.77 to 1.85"}, "to_the_nearest_other_copy_Å": "2.51 to 3.01", "mean_bader_charge_e": -0.76, "work_function_eV": 2.4, "largest_move_of_a_slab_atom_Å": 1.71, "the_last_copy_is_bonded": "N to 1 Si", "the_last_copy's_wavenumbers_cm-1": "214 295 427 518 675 804 1547 3346 3427", "structure_Å": "N 10.01 3.81 1.15; H 9.70 4.48 1.86; H 10.53 3.05 1.62; N 1.16 2.38 0.38; H 0.52 2.51 1.17; H 1.97 1.82 0.65; N 1.74 5.89 1.88; H 1.38 6.62 2.49; H 1.83 5.02 2.40; N -1.38 7.53 1.13; H -1.81 8.32 1.63; H -0.91 6.92 1.81; N 10.18 7.11 1.11; H 10.24 7.91 1.74; H 9.64 6.35 1.54; N 9.36 0.11 0.98; H 10.22 0.24 0.41; H 9.43 0.80 1.73; N -3.58 9.89 1.58; H -3.20 10.77 1.95; H -4.53 9.82 1.97; N 1.07 8.82 1.21; H 2.06 8.64 1.36; H 0.59 8.75 2.11; N 4.18 2.89 1.44; H 4.77 3.68 1.75; H 3.24 3.08 1.81; N 7.19 3.69 1.06; H 7.31 4.59 1.56; H 6.85 2.98 1.70; N 4.20 6.25 0.18; H 3.59 6.20 1.02; H 5.05 5.71 0.38; N 3.84 0.15 1.11; H 3.94 1.02 1.65; H 3.34 -0.56 1.65; N 7.34 6.36 1.41; H 7.77 7.23 1.72; H 6.39 6.38 1.80; N 3.66 9.01 2.91; H 3.27 8.08 3.08; H 3.96 9.41 3.80; N 6.36 9.16 2.41; H 7.17 9.09 1.78; H 6.48 8.52 3.20; N 6.57 0.76 1.09; H 6.04 1.58 1.38; H 6.97 0.31 1.93; N -1.51 3.67 0.80; H -0.65 4.21 0.59; H -1.80 3.83 1.77; N 11.96 1.46 1.63; H 11.68 0.50 1.80; H 12.68 1.67 2.34"}}, {"copies": 21, "per_nm²": 13.7, "mean_of_all_copies_eV": {"rev-vdW-DF2": -0.4, "r²SCAN+rVV10": -0.45, "optB88-vdW": -0.45, "RPBE": 0.17}, "in_rev-vdW-DF2": {"copies_by_their_bonds": {"N to 1 Si": 9, "N to 2 Nb": 3, "N to 2 Si": 3, "H to 1 Nb; N to 2 Nb and 1 Si": 3, "N to 1 Nb and 1 Si": 3}, "bonds_to_the_slab_Å": {"H–Nb": "2.09", "N–Nb": "2.31 to 2.52", "N–Si": "1.78 to 1.94"}, "to_the_nearest_other_copy_Å": "2.65 to 2.98", "mean_bader_charge_e": -0.76, "work_function_eV": 2.19, "largest_move_of_a_slab_atom_Å": 1.19, "the_last_copy_is_bonded": "N to 1 Si", "the_last_copy's_wavenumbers_cm-1": "225 270 456 476 615 778 1502 3344 3428", "structure_Å": "N 14.17 1.93 2.18; H 15.19 2.10 2.30; H 13.68 2.12 3.06; N 3.06 5.50 2.18; H 2.56 5.69 3.06; H 4.08 5.66 2.30; N 6.29 9.07 2.18; H 5.79 9.25 3.06; H 7.30 9.23 2.30; N -1.16 9.38 0.77; H -2.02 8.90 1.08; H -0.75 9.81 1.61; N 6.73 2.24 0.77; H 5.86 1.77 1.08; H 7.13 2.67 1.61; N 9.96 5.81 0.77; H 9.09 5.33 1.08; H 10.36 6.24 1.61; N 2.82 2.30 2.00; H 3.01 3.19 2.49; H 3.31 1.55 2.50; N 6.05 5.87 2.00; H 6.24 6.76 2.49; H 6.54 5.12 2.50; N 9.28 9.44 2.00; H 9.47 10.33 2.49; H 9.77 8.69 2.50; N 0.81 4.62 0.91; H -0.09 5.10 0.85; H 0.86 4.07 1.77; N 4.04 8.19 0.90; H 3.13 8.67 0.85; H 4.09 7.64 1.77; N 11.93 1.06 0.91; H 11.02 1.53 0.85; H 11.97 0.51 1.77; N 4.49 3.72 0.22; H 5.38 3.25 0.52; H 4.33 4.34 1.02; N 7.71 7.28 0.22; H 7.55 7.91 1.02; H 8.61 6.81 0.52; N 1.26 0.15 0.22; H 2.16 -0.32 0.52; H 1.10 0.77 1.02; N 12.28 3.68 1.06; H 11.54 3.34 1.68; H 12.76 4.41 1.58; N 1.17 7.24 1.05; H 0.42 6.90 1.68; H 1.65 7.98 1.58; N 4.39 10.81 1.06; H 3.65 10.47 1.68; H 4.88 11.55 1.58; N 9.42 3.01 1.79; H 9.70 3.87 2.27; H 8.74 2.52 2.38; N -1.69 6.57 1.79; H -1.41 7.43 2.27; H -2.37 6.09 2.38; N 1.54 10.14 1.79; H 1.81 11.00 2.27; H 0.86 9.66 2.38"}}, {"copies": 22, "per_nm²": 14.3, "mean_of_all_copies_eV": {"rev-vdW-DF2": -0.33, "r²SCAN+rVV10": -0.36, "optB88-vdW": -0.39, "RPBE": 0.23}, "in_rev-vdW-DF2": {"copies_by_their_bonds": {"N to 1 Si": 12, "N to 1 Nb and 1 Si": 10}, "bonds_to_the_slab_Å": {"N–Nb": "2.22 to 2.38", "N–Si": "1.75 to 1.86"}, "to_the_nearest_other_copy_Å": "2.45 to 3.00", "mean_bader_charge_e": -0.76, "work_function_eV": 2.44, "largest_move_of_a_slab_atom_Å": 1.61, "the_last_copy_is_bonded": "N to 1 Si", "the_last_copy's_wavenumbers_cm-1": "165 218 443 471 535 745 1481 3322 3444", "structure_Å": "N 7.72 10.32 1.09; H 8.42 10.71 1.73; H 6.81 10.26 1.55; N -2.02 10.00 0.74; H -1.60 10.41 1.58; H -1.86 8.99 0.78; N 8.83 6.15 2.26; H 9.54 6.84 2.54; H 8.11 6.13 2.99; N 0.76 0.54 2.12; H -0.01 1.17 2.36; H 1.10 0.05 2.95; N 7.13 7.77 0.62; H 7.54 8.66 0.94; H 6.29 7.67 1.21; N 10.04 3.84 1.00; H 9.79 4.61 1.64; H 10.64 3.17 1.53; N 1.17 6.73 0.87; H 1.27 7.27 1.76; H 0.60 5.91 1.09; N 12.30 2.13 1.99; H 11.95 1.28 2.41; H 12.58 2.80 2.71; N 3.71 1.66 0.55; H 2.74 1.86 0.85; H 4.10 1.17 1.38; N 4.71 8.71 1.82; H 4.50 7.71 1.98; H 5.07 9.17 2.65; N 6.85 5.19 0.62; H 5.95 5.70 0.59; H 6.89 4.65 1.50; N -0.14 10.46 2.71; H -0.68 9.78 3.25; H 0.41 11.00 3.39; N -1.48 4.17 0.76; H -0.55 4.59 0.63; H -1.75 4.39 1.72; N 9.52 0.41 0.98; H 10.32 1.02 0.83; H 9.14 0.55 1.92; N 1.93 8.77 2.62; H 2.92 8.69 2.37; H 1.86 9.15 3.56; N 1.36 3.59 1.22; H 0.95 2.79 1.69; H 2.09 4.02 1.79; N 3.45 6.01 2.11; H 2.84 6.37 2.86; H 3.90 5.14 2.38; N 7.95 2.87 2.21; H 8.41 3.40 2.95; H 6.97 2.72 2.43; N 6.62 0.47 1.12; H 6.04 1.30 0.90; H 7.14 0.74 1.96; N 4.84 3.40 2.05; H 4.26 2.89 2.72; H 5.39 4.11 2.53; N 10.04 8.75 0.66; H 9.11 8.82 1.09; H 10.64 8.29 1.37; N -2.16 6.88 1.85; H -2.74 6.22 2.38; H -1.33 7.15 2.39"}}, {"copies": 24, "per_nm²": 15.6, "mean_of_all_copies_eV": {"rev-vdW-DF2": -0.17, "r²SCAN+rVV10": -0.2, "optB88-vdW": -0.23, "RPBE": 0.41}, "in_rev-vdW-DF2": {"copies_by_their_bonds": {"N to 1 Nb and 1 Si": 12, "N to 1 Si": 9, "N to 2 Si": 3}, "bonds_to_the_slab_Å": {"N–Nb": "2.21 to 2.40", "N–Si": "1.78 to 1.94"}, "to_the_nearest_other_copy_Å": "2.44 to 2.71", "mean_bader_charge_e": -0.78, "work_function_eV": 2.42, "largest_move_of_a_slab_atom_Å": 1.3, "the_last_copy_is_bonded": "N to 1 Si", "the_last_copy's_wavenumbers_cm-1": "223 275 408 450 567 744 1512 3353 3445", "structure_Å": "N 5.54 9.74 2.06; H 5.34 10.59 2.59; H 5.33 8.95 2.67; N 2.32 6.17 2.06; H 2.12 7.02 2.59; H 2.10 5.38 2.68; N 13.43 2.60 2.06; H 13.23 3.46 2.59; H 13.21 1.81 2.67; N 6.88 0.19 1.12; H 6.62 0.95 1.77; H 7.47 -0.41 1.72; N -1.00 7.33 1.12; H -1.27 8.08 1.77; H -0.41 6.73 1.72; N 10.11 3.76 1.13; H 9.85 4.52 1.77; H 10.70 3.16 1.72; N 6.66 7.22 0.65; H 7.15 7.81 1.32; H 5.73 7.12 1.06; N 3.43 3.65 0.65; H 3.92 4.25 1.32; H 2.50 3.56 1.06; N 0.20 0.08 0.65; H 0.69 0.68 1.32; H -0.72 -0.01 1.06; N 5.74 2.91 0.89; H 5.55 3.74 1.47; H 6.47 2.49 1.47; N 2.52 -0.65 0.89; H 2.32 0.17 1.47; H 3.25 -1.08 1.47; N 8.97 6.48 0.89; H 8.78 7.31 1.47; H 9.70 6.05 1.47; N 3.59 8.33 0.85; H 3.80 7.77 1.69; H 2.55 8.45 0.79; N 0.37 4.77 0.85; H 0.57 4.20 1.69; H -0.68 4.89 0.79; N 11.48 1.20 0.86; H 11.68 0.64 1.69; H 10.43 1.32 0.79; N 4.40 6.00 0.13; H 3.96 5.98 1.07; H 5.29 5.47 0.08; N 1.17 2.43 0.13; H 0.73 2.41 1.07; H 2.06 1.91 0.08; N 7.62 9.57 0.13; H 7.18 9.54 1.07; H 8.52 9.04 0.08; N 6.84 5.21 2.39; H 7.02 4.32 2.84; H 6.90 5.96 3.08; N 3.61 1.65 2.39; H 3.80 0.75 2.84; H 3.67 2.40 3.08; N -4.27 8.78 2.39; H -4.09 7.89 2.84; H -4.21 9.53 3.09; N 8.15 2.44 2.46; H 8.39 1.49 2.76; H 8.54 3.08 3.16; N 0.27 9.58 2.46; H 0.50 8.63 2.76; H 0.66 10.21 3.16; N 11.38 6.01 2.46; H 11.61 5.06 2.76; H 11.77 6.65 3.16"}}], "denser_layers": "With 25 copies PET-MAD's relaxations left no such layer: two copies came within bonding distance (18 starts); one of the slab's atoms left its site (12 starts); a copy broke up (2 starts). DFT didn't try that count. So the last row is where the search ended, and a real layer may saturate before or after it.", "lower_structures": ["In rev-vdW-DF2, with 22 in the cell, a start in which two copies came within bonding distance ended 1.57 eV a cell lower, so that layer is at best metastable."], "whether_the_methods_agree_on_further_copies": {"margin_eV": 0.05, "on_each_member's_sign": {"agree": 4, "disagree": 0}, "on_each_pair's_order": {"agree": 6, "disagree": 0}}, "doubts": ["Some of these results are doubtful; see the notes after them."], "notes_on_the_results": {"doubts": ["With 12, 15, 18, 21, 22, 24 in the cell, atoms of the slab move by up to 1.7 Å, which the listed structures don't show. So those energies include a lifting of atoms or a rebuilding of the face, which wasn't searched for itself. They can lie several eV a cell above the lowest, so no further copy's energy is listed between such a row and the next."]}, "run_times": ["a search for a fragment's layers with the learned potential PET-MAD (168 atoms): 9,761 s on 16 vCPUs (AMD EPYC).", "anneals by molecular dynamics, and relaxations with a learned potential, and not DFT, 10 runs (90 to 159 atoms): 35 to 119 s each on one shared H100.", "relaxations with a learned potential, and not DFT, 10 runs (90 to 159 atoms): 1 to 3 s each on one shared H100.", "rev-vdW-DF2 relaxation of a slab in our DFT code, 42 runs (87 to 159 atoms): 33 to 524 s each on 16 vCPUs (AMD EPYC, Intel Xeon).", "rev-vdW-DF2 single point on a slab in our DFT code, with a search for lower electronic states, 12 runs (87 to 159 atoms): 16 to 489 s each on 16 vCPUs (AMD EPYC, Intel Xeon).", "r²SCAN+rVV10 single point on a slab in our DFT code, with a search for lower electronic states, 11 runs (87 to 159 atoms): 89 to 295 s each on 16 vCPUs (AMD EPYC).", "optB88-vdW single point on a slab in our DFT code, with a search for lower electronic states, 11 runs (87 to 159 atoms): 48 to 147 s each on 16 vCPUs (AMD EPYC).", "RPBE single point on a slab in our DFT code, with a search for lower electronic states, 11 runs (87 to 159 atoms): 24 to 79 s each on 16 vCPUs (AMD EPYC).", "rev-vdW-DF2 force constants of an adsorbate by finite differences in our DFT code, 10 runs (90 to 159 atoms): 345 to 512 s each on 16 vCPUs (AMD EPYC)."]}